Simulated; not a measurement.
{"formula": "ZnBeSe2", "space_group": "I-42d", "property": "a calculation that gave no result", "of": {"calculation": "a search for hops corrected by DFT", "settings": {"ion": "Se", "by": "vacancy", "directions": 1}}, "method": {"name": "a search for hops corrected by DFT, for the crystal as relaxed in r²SCAN", "program": "UPET 0.3.1, and the DFT code"}, "notes": ["The remaining notes are on the crystal's structure and ground state.", "The gap in r²SCAN is typically 20 to 30% too narrow, by our tests."], "structure": {"cell": {"a": 5.434, "c": 10.711}, "sites": [["Zn", "4a", 0, 0, 0], ["Be", "4b", 0, 0, 0.5], ["Se", "8d", 0.2815, 0.25, 0.125]], "relaxed_in": "r²SCAN", "starting_structure": "a calculated one, made by putting other elements into a structure from the Materials Project or the Crystallography Open Database and relaxing it with the learned potential PET-OMat"}, "ground_state": {"method": "r²SCAN", "program": "dft", "energy_above_hull_meV_per_atom": 10, "magnetic_order": "none"}, "notes_on_the_results": {"notes": ["No barrier is given for Se by vacancies, since DFT moves the vacancy's atoms so far from the learned potential's places that it may be another one. The search ran in the learned potential PET-MAD, in a supercell of 64 atoms that repeats every 10.9 Å, with the crystal's lattice held. The vacancy is made by removing Se²⁻, against a uniform background charge. Energies are counted from the vacancy's lowest form, and the potential's values, in the same supercell, are in brackets. Those values and all of the potential's other figures below come from structures that the potential relaxed and DFT didn't. The hop calculated in r²SCAN is one of 3.70 Å, with its saddle at 1.74 eV (1.93). The potential's own energies, on structures that it relaxed and DFT didn't, give 1.93 eV in this supercell. Taken as they stand, DFT's give a path in all three directions at 1.74 eV. That figure fails a check, so it may be far off, and doesn't count as a value. The potential's own figures are also in doubt, since the top of a hop that may decide the barrier changes from 1.93 to 1.30 eV between supercells of 64 and 320 atoms. Within one search, any second potential only recalculates the energies, with no atom moved, and its figures aren't given here."]}, "run_times": {"this_calculation": ["The learned potential PET-MAD, relaxations and nudged elastic bands for a vacancy's hops, then single points of the smaller cell in PET-OMat (63 atoms, at least 3 paths, minima and saddles relaxed again with 319 atoms): 22 min on 16 vCPUs (AMD EPYC).", "The learned potential PET-MAD, finite-difference Hessian to precondition DFT's steps, 2 runs (63 atoms): 63 to 64 s each on 4 vCPUs (AMD EPYC).", "r²SCAN single point, 13 runs (63 atoms, 1 k-point, charged cell): 19 to 31 s each on 4 vCPUs (AMD EPYC), summing to 5.3 min.", "Together these used 6.3 vCPU-hours."]}}